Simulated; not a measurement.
{"formula": "LaAlO3", "space_group": "R-3c", "property": "core-level shift in X-ray photoemission", "of": {"line": "Al 2p", "reference": "aluminium, in space group 225"}, "method": {"name": "r²SCAN without spin–orbit coupling, with a core electron taken out of one atom in a supercell of 80 atoms, and the valence electrons relaxed (ΔSCF). Our own script subtracts the reference crystal's result", "program": "VASP 6.6.1, with our DFT code and pydefect 0.10.1 for a charged supercell's images", "known_error": "In our tests on 16 lines of oxides with a gap, 11 shifts were 0.4 to 1.5 eV above the measured ones, by 1.1 on average, and the others, which were Ti's and those of the narrow-gap Bi₂O₂Se, were up to 0.8 below them."}, "notes": ["The hole leaves the supercell charged. The screening part includes a correction of +0.49 eV for its periodic images, with the electrons' permittivity of 4.4 that our DFT code gives in r²SCAN.", "Where Al is bonded to oxygen or fluorine, as here, its line is less sure than usual. In our tests on oxides, a second code's shifts differed from VASP's by 0.3 to 0.5 eV.", "Counted from the valence band's top, as the known error's measurements of such crystals are too, a shift tells as much of that top as of the atom's charge. Counted from the Fermi level, as most spectra are, the line would lie higher by up to that top's real distance from the conduction band. The top is r²SCAN's, whose error differs between kinds of state, so a small shift between two crystals with unlike tops may be the functional's.", "A positive shift is a higher binding energy than the reference's. The initial-state part is from the level's depth in the ground state, and the screening part is positive where the hole is screened less well than in the reference. Satellites, vibrations and surfaces are left out.", "The level's depth is from the crystal's own cell, and the screening part from two runs of the supercell with the same settings, with the hole and without. There the hole's atom is a species of its own, and the others may have softer PAW files.", "The reference was calculated at its measured structure.", "The remaining notes are on the crystal's structure and ground state.", "The gap in r²SCAN is typically 20 to 30% too narrow, by our tests."], "values": {"binding_energy_from_the_valence_band_top_eV": 71.8, "binding_energy_shift_eV": -0.9, "initial_state_part_eV": -3.03, "screening_part_eV": 2.14, "counted_from": "the valence band's top", "reference_counted_from": "the Fermi level"}, "structure": {"cell": {"a": 5.368, "c": 13.11}, "sites": [["La", "6a", 0, 0, 0.25], ["Al", "6b", 0, 0, 0], ["O", "18e", 0.4704, 0, 0.25]], "relaxed_in": "r²SCAN", "starting_structure": "a measured one from the Crystallography Open Database"}, "ground_state": {"method": "r²SCAN", "program": "our DFT code", "energy_above_hull_meV_per_atom": 0, "magnetic_order": "none"}, "run_times": {"this_property": ["Our DFT code, r²SCAN DFPT permittivity and Born charges with their ground state (10 atoms, 108 k-points, 108-point k-mesh for the density and further k-points of its own for the field's response): 36 s on 4 vCPUs (Intel Xeon).", "pydefect, image-charge correction: 2 s on 4 vCPUs (AMD EPYC).", "Its runs, timed or not, include those on its reference."]}}